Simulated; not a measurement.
{"series": "an adatom's exchange into the top layer, as the face changes (dopant: In; its sublattice: cation sites; crystal: GaN; cover: none)", "what_changes": "the face", "about": "These values are gathered from the members' own records, and the series may have further members that aren't given here. A pair of members is compared in the methods that have both. The methods disagree on it if two put it in opposite orders, each by more than any stated margin, and it's otherwise too close to tell if one is within that margin. Signs are counted likewise. A percentage is null where the mean size is within the margin. Agreement between methods doesn't show that they're right.", "quantities": [{"quantity": "the barrier from the lowest earlier minimum on the surface to the saddle, in eV", "methods_and_checks": ["Plane-wave PAW DFT on slabs in the DFT code, with no zero-point terms. A learned potential proposed the structures, r²SCAN+rVV10 converged them, and any other method is a single point on those. This sort of step hasn't been checked against measurements. Where 17 of our saddles' energies from the gas were set against experiments, mostly for small molecules on silicon and metals, r²SCAN+rVV10 was off by 0.38 eV on average (70% of their mean size), and too low in 16. On the same structures the error was 0.30 eV (55%) in rev-vdW-DF2, 0.28 eV (51%) in RPBE. RPBE has no dispersion term, so can put a state that dispersion binds, as it does a large adsorbed molecule, far too high. The methods' agreement is therefore also counted without it."], "members": [{"member": "(10-10)", "r²SCAN+rVV10": 2.0, "HSE06-D3(BJ)": 2.15, "rev-vdW-DF2": 1.91, "RPBE": 1.94}, {"member": "(11-20)", "note": "Its own record lists a doubt. ", "r²SCAN+rVV10": 2.19, "HSE06-D3(BJ)": 2.32, "rev-vdW-DF2": 2.08, "RPBE": 2.05}], "agreement": {"margin": 0.03, "all methods but RPBE": {"on_each_member's_sign": {"agree": 2, "disagree": 0}, "on_each_pair's_order": {"agree": 1, "disagree": 0}}, "all methods": {"on_each_member's_sign": {"agree": 2, "disagree": 0}, "on_each_pair's_order": {"agree": 1, "disagree": 0}}, "HSE06-D3(BJ) against r²SCAN+rVV10": {"on_each_member's_sign": {"agree": 2, "disagree": 0}, "on_each_pair's_order": {"agree": 1, "disagree": 0}, "mean_difference": 0.14, "mean_absolute_difference_as_percent_of_the_mean_size": 6.7, "mean_absolute_difference_in_changes_between_members_as_percent_of_their_mean_size": 10.5}, "rev-vdW-DF2 against r²SCAN+rVV10": {"on_each_member's_sign": {"agree": 2, "disagree": 0}, "on_each_pair's_order": {"agree": 1, "disagree": 0}, "mean_difference": -0.1, "mean_absolute_difference_as_percent_of_the_mean_size": 4.8, "mean_absolute_difference_in_changes_between_members_as_percent_of_their_mean_size": 10.5}, "RPBE against r²SCAN+rVV10": {"on_each_member's_sign": {"agree": 2, "disagree": 0}, "on_each_pair's_order": {"agree": 1, "disagree": 0}, "mean_difference": -0.1, "mean_absolute_difference_as_percent_of_the_mean_size": 4.8, "mean_absolute_difference_in_changes_between_members_as_percent_of_their_mean_size": 42.1}}}, {"quantity": "the largest rise on the whole way from the reactants to the products, any desorption included, in eV", "methods_and_checks": ["Plane-wave PAW DFT on slabs in the DFT code, with no zero-point terms. A learned potential proposed the structures, r²SCAN+rVV10 converged them, and any other method is a single point on those. This sort of step hasn't been checked against measurements. Where 17 of our saddles' energies from the gas were set against experiments, mostly for small molecules on silicon and metals, r²SCAN+rVV10 was off by 0.38 eV on average (70% of their mean size), and too low in 16. On the same structures the error was 0.30 eV (55%) in rev-vdW-DF2, 0.28 eV (51%) in RPBE. RPBE has no dispersion term, so can put a state that dispersion binds, as it does a large adsorbed molecule, far too high. The methods' agreement is therefore also counted without it."], "members": [{"member": "(10-10)", "r²SCAN+rVV10": 2.0, "HSE06-D3(BJ)": 2.15, "rev-vdW-DF2": 1.91, "RPBE": 1.94}, {"member": "(11-20)", "note": "Its own record lists a doubt. ", "r²SCAN+rVV10": 2.19, "HSE06-D3(BJ)": 2.32, "rev-vdW-DF2": 2.08, "RPBE": 2.05}], "agreement": {"margin": 0.03, "all methods but RPBE": {"on_each_member's_sign": {"agree": 2, "disagree": 0}, "on_each_pair's_order": {"agree": 1, "disagree": 0}}, "all methods": {"on_each_member's_sign": {"agree": 2, "disagree": 0}, "on_each_pair's_order": {"agree": 1, "disagree": 0}}, "HSE06-D3(BJ) against r²SCAN+rVV10": {"on_each_member's_sign": {"agree": 2, "disagree": 0}, "on_each_pair's_order": {"agree": 1, "disagree": 0}, "mean_difference": 0.14, "mean_absolute_difference_as_percent_of_the_mean_size": 6.7, "mean_absolute_difference_in_changes_between_members_as_percent_of_their_mean_size": 10.5}, "rev-vdW-DF2 against r²SCAN+rVV10": {"on_each_member's_sign": {"agree": 2, "disagree": 0}, "on_each_pair's_order": {"agree": 1, "disagree": 0}, "mean_difference": -0.1, "mean_absolute_difference_as_percent_of_the_mean_size": 4.8, "mean_absolute_difference_in_changes_between_members_as_percent_of_their_mean_size": 10.5}, "RPBE against r²SCAN+rVV10": {"on_each_member's_sign": {"agree": 2, "disagree": 0}, "on_each_pair's_order": {"agree": 1, "disagree": 0}, "mean_difference": -0.1, "mean_absolute_difference_as_percent_of_the_mean_size": 4.8, "mean_absolute_difference_in_changes_between_members_as_percent_of_their_mean_size": 42.1}}}, {"quantity": "the reaction energy, in eV", "methods_and_checks": ["Plane-wave PAW DFT on slabs in the DFT code, with no zero-point terms. A learned potential proposed the structures, r²SCAN+rVV10 converged them, and any other method is a single point on those. This sort of step hasn't been checked against measurements. Where 17 of our saddles' energies from the gas were set against experiments, mostly for small molecules on silicon and metals, r²SCAN+rVV10 was off by 0.38 eV on average (70% of their mean size), and too low in 16. On the same structures the error was 0.30 eV (55%) in rev-vdW-DF2, 0.28 eV (51%) in RPBE. RPBE has no dispersion term, so can put a state that dispersion binds, as it does a large adsorbed molecule, far too high. The methods' agreement is therefore also counted without it."], "members": [{"member": "(10-10)", "r²SCAN+rVV10": 0.87, "HSE06-D3(BJ)": 0.87, "rev-vdW-DF2": 0.83, "RPBE": 0.91}, {"member": "(11-20)", "note": "Its own record lists a doubt. ", "r²SCAN+rVV10": 1.09, "HSE06-D3(BJ)": 1.12, "rev-vdW-DF2": 1.02, "RPBE": 1.05}], "agreement": {"margin": 0.03, "all methods but RPBE": {"on_each_member's_sign": {"agree": 2, "disagree": 0}, "on_each_pair's_order": {"agree": 1, "disagree": 0}}, "all methods": {"on_each_member's_sign": {"agree": 2, "disagree": 0}, "on_each_pair's_order": {"agree": 1, "disagree": 0}}, "HSE06-D3(BJ) against r²SCAN+rVV10": {"on_each_member's_sign": {"agree": 2, "disagree": 0}, "on_each_pair's_order": {"agree": 1, "disagree": 0}, "mean_difference": 0.015, "mean_absolute_difference_as_percent_of_the_mean_size": 1.5, "mean_absolute_difference_in_changes_between_members_as_percent_of_their_mean_size": 13.6}, "rev-vdW-DF2 against r²SCAN+rVV10": {"on_each_member's_sign": {"agree": 2, "disagree": 0}, "on_each_pair's_order": {"agree": 1, "disagree": 0}, "mean_difference": -0.055, "mean_absolute_difference_as_percent_of_the_mean_size": 5.6, "mean_absolute_difference_in_changes_between_members_as_percent_of_their_mean_size": 13.6}, "RPBE against r²SCAN+rVV10": {"on_each_member's_sign": {"agree": 2, "disagree": 0}, "on_each_pair's_order": {"agree": 1, "disagree": 0}, "mean_difference": 0.0, "mean_absolute_difference_as_percent_of_the_mean_size": 4.1, "mean_absolute_difference_in_changes_between_members_as_percent_of_their_mean_size": 36.4}}}]}